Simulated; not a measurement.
{"formula": "(C4H6O2N2)(C2H2O4)·2H2O", "space_group": "P-1", "property": "spin–orbit splittings at the band edges", "method": {"name": "r²SCAN with spin–orbit coupling", "program": "dft", "known_error": "In our tests on 11 semiconductors with no atom heavier than tellurium, r²SCAN's split-off energies were typically 5% under the measured ones (in Carrier and Wei, arXiv:cond-mat/0403409), while its gaps are usually too narrow, and its spin splittings have had only one test against measurement (Sakano et al., arXiv:1205.3005)."}, "notes": ["The bands, and so the gap, were made self-consistent with spin–orbit coupling, with no atom moved.", "The crystal has an inversion, which with time reversal keeps every level twofold, so no band's spins are split.", "Coordinates of k are in the reciprocal axes of the conventional cell.", "The remaining notes are on the crystal's structure and ground state.", "In a crystal of molecules, the gap in r²SCAN+rVV10 was typically 35 to 45% narrower than by G₀W₀ in our tests."], "values": {"r²SCAN_gap_without_the_coupling_eV": 4.07, "r²SCAN_gap_with_the_coupling_eV": 4.07, "valence_top_at": "near k = (0.5, 0.33, 0.21)", "conduction_bottom_at": "zone-boundary point k = (0, 0.5, 0)", "valence_spin_splitting_meV": 0, "valence_spin_splitting_coefficient_α_eV_Å": 0, "conduction_spin_splitting_meV": 0, "conduction_spin_splitting_coefficient_α_eV_Å": 0}, "structure": {"cell": {"a": 6.094, "b": 6.064, "c": 7.18, "alpha": 84.91, "beta": 82.35, "gamma": 65.17}, "sites": [["C", "2i", 0.1015, 0.2847, 0.1217], ["C", "2i", 0.1563, 0.6136, 0.9234], ["C", "2i", 0.3982, 0.5999, 0.4486], ["H", "2i", 0.0645, 0.6852, 0.3897], ["H", "2i", 0.099, 0.2802, 0.2745], ["H", "2i", 0.1908, -0.0021, 0.7445], ["H", "2i", 0.1879, 0.0957, 0.0788], ["H", "2i", 0.2944, 0.1893, 0.6563], ["H", "2i", 0.4146, 0.3608, 0.067], ["O", "2i", 0.1454, 0.1693, 0.7043], ["O", "2i", 0.2081, 0.5525, 0.4578], ["O", "2i", 0.288, 0.7194, 0.854], ["O", "2i", 0.4206, 0.7776, 0.3707], ["N", "2i", 0.2397, 0.417, 0.0338]], "relaxed_in": "r²SCAN+rVV10", "starting_structure": "a measured one from the Crystallography Open Database"}, "ground_state": {"method": "r²SCAN+rVV10", "program": "dft", "energy_above_hull_meV_per_atom": 120, "magnetic_order": "none"}, "notes_on_the_results": {"notes": ["Without the coupling, neither edge is a threefold level that lies clear of the other bands, so no split-off energy is given.", "The remaining notes are on the crystal's structure and ground state.", "Its volume ends 5% smaller than in the measured structure from which it began. The calculation leaves out thermal and zero-point expansion.", "Another structure of this formula, a measured one (COD 2102809) in space group P2_1/c, made of separate C₆H₁₂O₈N₂ molecules, lies 11 meV per atom below the crystal."]}, "run_times": {"this_property": ["r²SCAN single point, 2 runs (28 atoms): 6 s (48 k-points) and 11 s (180 k-points) on 16 vCPUs (AMD EPYC).", "r²SCAN single point with band energies, 3 runs (28 atoms, 48 k-points): from 6 s (bands at 15 k-points) to 11 s (bands at 175 k-points) on 16 vCPUs (AMD EPYC), summing to 26 s.", "r²SCAN+SOC single point with band energies (28 atoms, 48 k-points, with a search for the band edges over many further k-points): 13 s on 16 vCPUs (AMD EPYC).", "Together these used 15 vCPU-minutes."]}}